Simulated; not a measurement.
{"formula": "MnRuAs2", "space_group": "Pmn2_1", "property": "magnetic ground state among collinear orders", "method": {"name": "r²SCAN", "program": "dft", "known_error": "On metals of V to Ni other than oxides and halides in our tests, it told rightly whether a magnet has a net moment or is an antiferromagnet in 82 of 96, made strong magnets' net moments 14% too large on average, and gave moments to 13 of 22 that have no magnetic order. Its competing phases and elements may have used any of our builds. Put on one zero, their energies agreed within 0.13 meV per atom in nine of ten, but about one magnetic run in fifty ended in another state."}, "notes": ["The moments are spins alone, and a site's is that within a sphere whose radius is about 0.4 of its atom's shortest bond.", "A label such as As1 counts that element's sites, in the structure's order.", "The polarisation is averaged over about 0.1 eV.", "Moments that are too large can reverse the polarisation's sign, as they do in iron.", "In our tests r²SCAN made most magnetic metals' net moments too large, a few by over half. A weak moment can be several times too large, and even a large one may not be real."], "caution": "Some of these results are doubtful; see the notes after them.", "structure": {"cell": {"a": 3.698, "b": 5.541, "c": 6.134}, "sites": [["Mn", "2a", 0, 0.238, 0], ["Ru", "2a", 0, 0.7515, 0.1024], ["As", "2a", 0, 0.0651, 0.3881], ["As", "2a", 0, 0.544, 0.7154]], "relaxed_in": "r²SCAN", "starting_structure": "a calculated one, made by putting other elements into a structure from the Materials Project or the Crystallography Open Database and relaxing it with the learned potential PET-OMat"}, "values": {"magnetic_order": "ferromagnetic", "kind_of_order_is_decided_in_this_method": true, "net_moment_μB_per_formula_unit": 3.17, "magnetisation_T": 0.59, "site_moments_μB": {"Mn": 3.38, "As1": -0.14, "As2": -0.1}, "spin_polarisation_at_fermi_level_percent": 68, "list_of_orders": [{"order": "parallel spins", "energy_meV_per_magnetic_atom": 0}, {"order": "spins opposed in none of the Mn–Mn pairs at 3.70 Å, none at 4.45 Å, all at 4.61 Å and all at 5.54 Å", "energy_meV_per_magnetic_atom": 56}, {"order": "spins opposed in half of the Mn–Mn pairs at 3.70 Å, 1/4 at 4.45 Å, 1/4 at 4.61 Å and half at 5.54 Å", "energy_meV_per_magnetic_atom": 78}, {"order": "spins opposed in all of the Mn–Mn pairs at 3.70 Å, half at 4.45 Å, half at 4.61 Å and all at 5.54 Å", "energy_meV_per_magnetic_atom": 94}]}, "ground_state": {"method": "r²SCAN", "program": "dft", "energy_above_hull_meV_per_atom": 54}, "notes_on_the_results": {"notes": ["By their coarse meshes of k-points, the list's energies can be several meV off.", "This is the lowest state found from 13 collinear starts. The list's distances and energies, per Mn, are from rougher runs with fewer k-points, on the structure relaxed from parallel spins. With the two compared states relaxed and with the full k-points, the best other state of short period (spins opposed in none of the pairs at 3.70 Å, half at 4.45 Å, half at 4.61 Å and all at 5.54 Å) lies 98 meV per Mn higher. An order that turns over less often, as with two layers up and two down, or unevenly, as with one spin in four, lies closer to parallel spins, at +45 meV per Mn with the full k-points, but isn't counted as the best other state. At least one more order whose period is longer than the shortest in its direction lies closer too, and isn't counted either. The list leaves out further states, from +100 up."]}}